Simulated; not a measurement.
{"material": "amorphous SiO₂/largely crystalline HfO₂ with an oxide layer of 50% Sr and 50% Y", "family": "dipole layers between amorphous silica and largely crystalline hafnia", "design": {"dopant": "Sr", "codopant": "Y", "share": 50}, "added_cations_1e14_per_cm2": {"Sr": 3.63, "Y": 3.63}, "method": "Learned potentials made this structure. NEP89 quenched the two films, and PET-MAD relaxed them, and then, with every mass set to 25 u, melted the middle of the stack at 5000 K, held it at 3200 K for 4.5 ps, cooled it to 1400 K in 9 ps and then to 100 K, and relaxed it. r²SCAN at 500 eV (PAW, Γ point, dipole correction) then relaxed it for up to 12 steps, towards 0.12 eV/Å. Atoms tagged 0 stayed where the potentials put them, and those tagged 2 moved as one body. The undoped stacks' and crystalline oxides' values were calculated beforehand in the DFT code, with the same PAW files. A threshold shift is the vacuum step of a blank, which is the same stack with a layer of HfO₂, less this stack's.", "check_against_measurements": "This method missed its check: for six elements, differences between mean shifts were 0.32 V off, where 0.25 was allowed and predicting no change gives 0.44. That supports a large change's direction, and not its size. The other quantities are unchecked. Measured with Sr alone, in other stacks: the most negative of five caps of unknown dose (Kirsch et al., Applied Physics Letters, 2008), whose shifts were 0.25 to 0.6 V in size (Sivasubramani et al., VLSI Symposium 2007). Measured with Y alone, in other stacks: −0.14 V for 0.1 nm of its oxide, and −0.22 V for 0.7 nm (Zheng et al., IEEE Transactions on Electron Devices, 2022).", "limits": "There is no silicon channel, gate metal or fixed charge, and the layer was put at the interface by hand. The potentials have no explicit long-range electrostatics. PET-MAD's energies favour large dipoles more than r²SCAN's do, so it probably exaggerates differences between layers. The slab's free faces can set its gap. The melt's height is fixed by an assumed volume for each oxide, which the added thickness mostly repeats.", "note": "This is one small glass. Its step scatters from glass to glass by 0.6 to 1.2 V, depending on the layer, so only the mean of many is a prediction. A state's shares are as the DFT code divides it among the atoms, and another division would give other shares.", "zero_of_the_shifts": "The blank only adds HfO₂ to HfO₂, which should shift nothing, yet its vacuum step lies 0.26 ± 0.05 V from that of the stack with no layer, for an unknown cause. So the zero of these shifts is unsure by about that much, and those from the blank were mostly more negative than the measured ones.", "threshold_shift_of_all_cells_V": {"mean": -0.611, "standard_error": 0.078, "cells": 128, "mean_from_the_stack_with_no_layer": -0.346}, "r2SCAN": {"vacuum_step_hafnia_less_silica_eV": -0.812, "slab_gap_eV": 4.287, "highest_filled_state_shares": {"O": 0.94, "Si": 0.0, "Hf": 0.05, "Y": 0.0, "Sr": 0.01}, "lowest_empty_state_shares": {"O": 0.4, "Si": 0.0, "Hf": 0.59, "Y": 0.01, "Sr": 0.0}, "threshold_shift_V": -0.104, "largest_force_left_eV_per_angstrom": 0.096, "dopants": {"Sr": {"effective_coordination_number": 5.3, "oxygen_bond_angstrom": 2.5, "share_of_its_oxygens_on_Si": 0.83, "share_of_its_oxygens_on_Hf": 0.22}, "Y": {"effective_coordination_number": 4.77, "oxygen_bond_angstrom": 2.235, "share_of_its_oxygens_on_Si": 0.53, "share_of_its_oxygens_on_Hf": 0.47}}, "Si_O_Si_bridges": 40, "oxygens_on_one_Si": 16, "O_O_bonds": 0}, "structure_from_the_learned_potentials": {"cell_angstrom": [10.5, 10.5, 30.0], "elements": "O O O O O O O O O O Si O O Si O Si O Si Si Si O O Si O Si Si O O O O O O O O O Si Si Si Si O O O O Si Si Si Si O O O O O O Si O Si Si Si O Si Si O O O Si O O O O O O O O O Hf O O Hf O O O O Hf Hf O Hf Hf O O O O O O O Hf Hf Hf O O O Hf O O O O Hf O O O O O Hf Hf O O O O Hf O O O Hf Hf O O Hf Hf O O O Hf O Hf O O Hf Hf O Hf O Hf O O O O Y Sr Sr O O O O Y O Y Sr O O O O Y Sr", "tags": "111111010110011001101100110001111110100000001100101011010100010101000000212212122222111121121111122112211112221212222211212122112222211111212211111111111111111111", "positions_angstrom": [[1.044, 6.348, 13.682], [3.797, 4.686, 13.029], [10.02, 10.126, 11.343], [1.663, 0.539, 10.118], [9.698, 5.479, 11.661], [3.5, 2.459, 14.611], [4.453, 9.65, 7.159], [6.762, 0.4, 14.094], [8.537, 1.467, 6.71], [7.985, 7.175, 10.87], [3.214, 4.493, 11.514], [7.376, 3.233, 5.398], [0.946, 4.693, 7.399], [10.341, 2.422, 13.156], [5.746, 0.16, 10.977], [6.876, 3.673, 9.321], [5.668, 2.308, 6.922], [0.54, 1.492, 16.108], [1.815, 2.085, 10.632], [7.638, 4.477, 6.438], [7.6, 4.621, 10.428], [7.003, 2.124, 9.816], [7.037, 1.801, 6.183], [3.736, 7.984, 9.218], [2.379, 9.805, 17.127], [0.118, 10.328, 9.927], [4.227, 7.091, 6.811], [0.634, 2.072, 6.991], [2.06, 8.692, 7.293], [6.839, 9.207, 15.956], [1.653, 4.885, 11.504], [3.928, 5.55, 10.511], [0.052, 4.011, 13.546], [8.829, 2.305, 12.664], [7.177, 8.538, 13.118], [10.15, 5.696, 7.423], [6.845, 7.284, 12.087], [1.544, 3.213, 7.729], [5.978, 0.838, 9.57], [6.539, 0.26, 5.806], [0.088, 8.867, 9.125], [5.784, 6.479, 8.788], [7.687, 3.846, 7.936], [4.573, 2.698, 8.048], [4.517, 3.56, 14.045], [4.707, 6.883, 9.963], [0.469, 8.68, 7.543], [9.09, 5.178, 6.298], [5.45, 7.538, 11.247], [5.279, 3.87, 8.963], [6.747, 5.976, 12.985], [10.352, 9.984, 6.767], [0.929, 2.118, 12.005], [6.361, 9.334, 14.391], [9.738, 0.863, 8.898], [0.548, 5.321, 12.603], [5.798, 6.813, 7.181], [8.764, 5.829, 10.374], [4.536, 1.378, 9.004], [9.944, 0.983, 7.297], [3.575, 8.362, 7.629], [5.734, 2.938, 13.188], [6.461, 5.6, 6.352], [6.012, 6.58, 16.496], [6.073, 9.755, 7.022], [4.948, 4.398, 15.373], [9.519, 5.755, 8.916], [6.605, 8.215, 6.87], [3.15, 3.108, 7.388], [6.627, 10.364, 8.438], [1.504, 2.949, 9.316], [10.481, 7.232, 7.026], [4.644, 1.35, 22.785], [2.701, 7.996, 20.355], [1.142, 8.071, 24.175], [1.14, 9.325, 22.592], [9.731, 0.068, 20.954], [6.391, 5.486, 23.074], [4.762, 2.131, 20.006], [1.144, 6.599, 22.787], [6.39, 4.111, 24.545], [8.138, 9.327, 22.592], [9.892, 5.488, 23.075], [4.644, 2.819, 24.176], [4.813, 9.05, 14.128], [1.136, 4.509, 20.366], [9.588, 1.28, 19.278], [2.696, 5.702, 16.789], [8.141, 6.602, 22.784], [7.756, 7.81, 18.718], [6.445, 2.006, 17.333], [1.145, 4.073, 22.595], [4.627, 7.309, 18.85], [6.408, 7.902, 20.939], [2.72, 7.131, 18.274], [1.109, 9.283, 20.39], [2.896, 1.357, 19.477], [2.894, 1.672, 24.602], [2.891, 4.112, 24.553], [1.014, 0.637, 19.326], [8.262, 4.129, 20.442], [9.887, 1.673, 24.602], [2.894, 6.923, 24.602], [6.392, 4.883, 20.855], [5.322, 9.755, 18.802], [6.176, 8.148, 17.59], [8.281, 4.982, 18.611], [6.391, 9.363, 24.55], [8.142, 1.354, 22.776], [4.642, 6.601, 22.783], [2.971, 10.496, 20.934], [9.889, 0.237, 23.075], [4.613, 4.164, 20.268], [6.39, 6.92, 24.602], [9.892, 6.922, 24.601], [4.648, 9.326, 22.59], [4.639, 4.074, 22.594], [2.891, 0.237, 23.075], [2.991, 5.204, 20.948], [2.456, 3.285, 19.287], [1.141, 1.349, 22.792], [4.713, 8.74, 20.511], [4.643, 8.071, 24.174], [10.195, 3.083, 19.988], [2.892, 9.364, 24.544], [8.142, 2.821, 24.171], [6.314, 1.054, 19.12], [7.784, 2.3, 19.857], [8.142, 4.079, 22.589], [6.396, 1.67, 24.599], [8.141, 8.071, 24.176], [9.89, 4.114, 24.546], [6.394, 0.234, 23.074], [1.554, 8.923, 18.285], [1.297, 2.849, 16.492], [9.488, 6.662, 18.724], [7.985, 9.072, 20.476], [9.927, 8.167, 20.138], [1.142, 2.822, 24.179], [1.371, 0.076, 16.111], [2.893, 5.484, 23.079], [9.887, 9.364, 24.547], [9.815, 5.421, 20.935], [4.892, 4.32, 18.325], [10.413, 1.578, 14.568], [3.349, 3.596, 16.82], [7.941, 0.197, 11.919], [3.998, 6.822, 14.827], [3.277, 8.522, 16.666], [6.428, 0.004, 20.978], [7.898, 3.576, 15.351], [1.05, 5.964, 18.996], [6.656, 4.57, 16.964], [8.059, 10.439, 18.869], [7.592, 4.035, 13.229], [0.407, 5.225, 15.768], [9.847, 6.878, 16.925], [9.716, 1.346, 17.099], [3.224, 2.845, 11.165], [3.253, 0.589, 17.711], [7.787, 1.431, 15.796], [4.373, 0.694, 12.924]]}, "structure_after_r2SCAN": {"cell_angstrom": [10.5, 10.5, 30.0], "elements": "O O O O O O O O O O Si O O Si O Si O Si Si Si O O Si O Si Si O O O O O O O O O Si Si Si Si O O O O Si Si Si Si O O O O O O Si O Si Si Si O Si Si O O O Si O O O O O O O O O Hf O O Hf O O O O Hf Hf O Hf Hf O O O O O O O Hf Hf Hf O O O Hf O O O O Hf O O O O O Hf Hf O O O O Hf O O O Hf Hf O O Hf Hf O O O Hf O Hf O O Hf Hf O Hf O Hf O O O O Y Sr Sr O O O O Y O Y Sr O O O O Y Sr", "tags": "111111010110011001101100110001111110100000001100101011010100010101000000212212122222111121121111122112211112221212222211212122112222211111212211111111111111111111", "positions_angstrom": [[1.134, 6.307, 13.55], [3.742, 4.673, 12.878], [10.124, 10.15, 11.348], [1.718, 0.508, 10.006], [9.68, 5.538, 11.63], [3.527, 2.395, 14.378], [4.453, 9.65, 7.159], [6.7, 0.423, 13.865], [8.537, 1.467, 6.71], [7.952, 7.202, 10.777], [3.173, 4.466, 11.371], [7.376, 3.233, 5.398], [0.946, 4.693, 7.399], [10.328, 2.409, 12.956], [5.766, 0.102, 10.94], [6.876, 3.673, 9.321], [5.668, 2.308, 6.922], [0.479, 1.422, 15.827], [1.872, 2.035, 10.565], [7.638, 4.477, 6.438], [7.595, 4.633, 10.417], [6.999, 2.123, 9.808], [7.037, 1.801, 6.183], [3.736, 7.984, 9.218], [2.285, 9.726, 16.786], [0.161, 10.329, 9.905], [4.227, 7.091, 6.811], [0.634, 2.072, 6.991], [2.06, 8.692, 7.293], [6.843, 9.288, 15.756], [1.608, 4.839, 11.339], [3.878, 5.544, 10.398], [0.077, 3.977, 13.394], [8.869, 2.36, 12.327], [7.213, 8.546, 12.998], [10.15, 5.696, 7.423], [6.84, 7.279, 12.019], [1.544, 3.213, 7.729], [5.978, 0.838, 9.57], [6.539, 0.26, 5.806], [0.088, 8.867, 9.125], [5.784, 6.479, 8.788], [7.687, 3.846, 7.936], [4.573, 2.698, 8.048], [4.517, 3.516, 13.802], [4.69, 6.873, 9.936], [0.469, 8.68, 7.543], [9.09, 5.178, 6.298], [5.411, 7.501, 11.239], [5.279, 3.87, 8.963], [6.765, 5.971, 12.91], [10.352, 9.984, 6.767], [1.019, 2.06, 11.937], [6.346, 9.356, 14.202], [9.738, 0.863, 8.898], [0.567, 5.305, 12.487], [5.798, 6.813, 7.181], [8.749, 5.853, 10.347], [4.536, 1.378, 9.004], [9.944, 0.983, 7.297], [3.575, 8.362, 7.629], [5.707, 2.939, 12.89], [6.461, 5.6, 6.352], [5.993, 6.59, 16.156], [6.073, 9.755, 7.022], [4.951, 4.346, 15.122], [9.519, 5.755, 8.916], [6.605, 8.215, 6.87], [3.15, 3.108, 7.388], [6.627, 10.364, 8.438], [1.504, 2.949, 9.316], [10.481, 7.232, 7.026], [4.582, 1.263, 22.429], [2.61, 7.908, 20.004], [1.08, 7.984, 23.819], [1.078, 9.238, 22.236], [9.657, -0.009, 20.612], [6.329, 5.399, 22.719], [4.69, 2.063, 19.672], [1.082, 6.512, 22.431], [6.328, 4.024, 24.189], [8.076, 9.24, 22.236], [9.83, 5.401, 22.719], [4.582, 2.732, 23.821], [4.812, 9.016, 13.946], [1.079, 4.44, 20.01], [9.522, 1.218, 18.974], [2.68, 5.604, 16.499], [8.079, 6.515, 22.429], [7.694, 7.749, 18.4], [6.315, 1.981, 17.042], [1.083, 3.986, 22.239], [4.556, 7.269, 18.494], [6.324, 7.855, 20.576], [2.654, 7.064, 17.934], [1.042, 9.214, 20.05], [2.834, 1.272, 19.124], [2.832, 1.584, 24.246], [2.829, 4.025, 24.197], [0.956, 0.583, 19.022], [8.205, 4.069, 20.093], [9.825, 1.586, 24.246], [2.832, 6.836, 24.247], [6.334, 4.816, 20.51], [5.23, 9.719, 18.471], [6.12, 8.12, 17.293], [8.239, 4.931, 18.27], [6.329, 9.276, 24.194], [8.08, 1.268, 22.42], [4.58, 6.514, 22.427], [2.934, 10.403, 20.573], [9.827, 0.15, 22.72], [4.553, 4.09, 19.941], [6.328, 6.833, 24.246], [9.83, 6.836, 24.245], [4.586, 9.239, 22.234], [4.577, 3.987, 22.238], [2.829, 0.15, 22.719], [2.929, 5.137, 20.59], [2.403, 3.204, 18.945], [1.079, 1.262, 22.436], [4.621, 8.68, 20.165], [4.581, 7.984, 23.819], [10.131, 3.024, 19.64], [2.83, 9.277, 24.188], [8.08, 2.734, 23.815], [6.243, 1.0, 18.809], [7.721, 2.241, 19.526], [8.08, 3.992, 22.233], [6.334, 1.583, 24.244], [8.079, 7.984, 23.82], [9.828, 4.027, 24.19], [6.332, 0.147, 22.718], [1.471, 8.867, 17.956], [1.276, 2.757, 16.186], [9.428, 6.617, 18.397], [7.917, 9.008, 20.132], [9.87, 8.104, 19.811], [1.08, 2.735, 23.823], [1.27, -0.013, 15.77], [2.831, 5.397, 22.724], [9.825, 9.277, 24.191], [9.76, 5.355, 20.584], [4.864, 4.288, 18.016], [10.282, 1.519, 14.327], [3.353, 3.495, 16.535], [7.994, 0.177, 11.793], [3.929, 6.764, 14.534], [3.166, 8.442, 16.315], [6.37, -0.058, 20.635], [7.874, 3.499, 15.113], [0.978, 5.871, 18.619], [6.62, 4.569, 16.657], [7.986, 10.387, 18.519], [7.576, 4.002, 13.025], [0.396, 5.151, 15.605], [9.79, 6.874, 16.61], [9.678, 1.296, 16.838], [3.266, 2.823, 11.061], [3.163, 0.513, 17.351], [7.719, 1.357, 15.602], [4.298, 0.625, 12.772]]}, "run_times": ["melt and quench of 2 cells with the learned potential PET-MAD, 64 runs (162 atoms): 1,998 to 7,492 s each on 4 vCPUs (AMD EPYC, Intel Xeon).", "r²SCAN relaxation, 128 runs (162 atoms): 122 to 1,138 s each on 16 vCPUs (AMD EPYC, Intel Xeon).", "HSE06 single point, 4 runs (162 atoms): 464 to 1,174 s each on 16 vCPUs (AMD EPYC, Intel Xeon)."]}